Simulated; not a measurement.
{"fragment": "MoF4", "formula": "MoF4", "face": "β-Mo₂N(001)", "about": "Part of a network of reactions for the thermal atomic layer deposition of Mo2N on itself. The slab was cut from the crystal at rev-vdW-DF2's lattice (a = 4.244, c = 7.987 Å), and is 10.3 Å thick, with its lowest 67% of atoms held and Mo and N outermost. In rev-vdW-DF2 it had the lowest surface energy of 12 endings with the film's own formula, of 8 low-index faces that aren't polar, each in its smallest cell. In rev-vdW-DF2's tests of this slab with Cl, CO and an adatom, a finer k-mesh than the energies' moved an energy of adsorption by up to 0.03 eV (1.3%), a wider cell (where the site was the same) by 0.01 eV (0.4%), and more held layers by 0.01 eV (0.6%), where the percentages are of those energies' mean size. In rev-vdW-DF2 3.5% of the bulk crystal's phonon modes are imaginary, down to 125i cm⁻¹, so it may distort, though this slab didn't. By that functional's static energies this ending would take up more N wherever the film is stable, so a lone fragment here binds to a face that would probably be partly covered. Vibrations are taken on a rigid slab, so by the reduced mass the stretch of a bond to one of its N, other than H's, can be a quarter or more too low. The film is taken to be this form of the crystal, though it may grow in another, or be amorphous.", "method": "Plane-wave PAW DFT. rev-vdW-DF2 made the structures and vibrations, from starts that learned potentials proposed, and r²SCAN+rVV10, optB88-vdW and RPBE are single points on those structures. optB88-vdW is close kin to rev-vdW-DF2, so their agreement shows little, and RPBE has no dispersion, so it binds large fragments too weakly. A star marks what is adsorbed. Each fragment is alone in its cell on a clean face, where a film that grows is crowded and rough. Energies are electronic, with no zero-point energy unless they say so. The slab is Mo72N36, with its lowest 72 atoms held, in a cell of 1.08 nm² by 27.5 Å, with a dipole correction. Its k-mesh is 2×2 shifted for structures and 3×3 shifted for energies, which are extrapolated from a Gaussian smearing of 0.2 eV. Each energy had a search for lower electronic states. rev-vdW-DF2's also tested for a magnet, and the other methods have spin only where it found one. Free molecules and solids were relaxed in rev-vdW-DF2 too, in cells and meshes of their own, and each method has one cutoff for them and the slab. Atoms count as bonded within 1.22 times the sum of their covalent radii plus 0.1 Å, and hollows of different stacking aren't told apart. Wavenumbers are with the slab held still, so by the reduced mass the stretch of a bond to one of its atoms is too low, by up to about half where that atom is much the lighter.", "search": "The learned potential PET-MAD relaxed 112 starts, which were made by docking it at random sites. It then tried 96 changes to the lowest. Another learned potential relaxed 144 more starts. DFT relaxed 4 of the proposed structures.", "known_errors": ["Against 9 binding energies of H, O and small molecules on Ru, Rh and Ir, derived from measurements, the mean absolute error was 0.33 eV (29% of the mean size) in rev-vdW-DF2, 0.49 (43%) in r²SCAN+rVV10, 0.33 (29%) in optB88-vdW and 0.29 (25%) in RPBE. In rev-vdW-DF2, all of them were too strong. RPBE's error is mostly that of NH₃ and two alkanes, which it binds too weakly or not at all. In rev-vdW-DF2, 7 differences between them of over 0.2 eV (0.61 on average) were 25% off, and 100% had the right sign. So rev-vdW-DF2 missed our pass mark (0.2 eV and 25%, with differences under 50% off and 85% right in sign). Trends between faces are barely tested. No measured case had a halogen, a precursor or a large ligand, or was on Mo or a compound.", "In all 26 whole reactions that were checked against tabulated enthalpies (of metal halides, carbonyls and RuO₄), all four methods put the way from the gaseous precursor to the film too far uphill, by a mean 1.6 to 1.9 eV a molecule (47% to 57% of the mean size). Their spread doesn't show this error, and how it's shared among the steps is unknown.", "A random 75 early fragments were searched again, about three times as hard and from another seed. In rev-vdW-DF2 that found a state over 0.1 eV lower (3% of a mean formation energy) in 6 of them, by at most 0.8 eV. The larger ones among them had had about 50 to 65 starts on PET-MAD, where later ones have 112."], "first_starts_that_became_something_else_on_PET-MAD": {"MoF3* + F*": 3}, "adsorption_energy_eV": {"reaction": "MoF4(g) → MoF4*", "unpaired_electrons_in_the_gas": 2, "rev-vdW-DF2": -5.36, "r²SCAN+rVV10": -5.93, "optB88-vdW": -5.39, "RPBE": -3.66, "range": "2.27 eV, 45% of their mean size (0.57 eV without RPBE)", "signs": "agree"}, "formation_energy_eV": {"reaction": "Mo(solid) + 4 HF(g) → MoF4* + 2 H2(g)", "rev-vdW-DF2": -4.99, "r²SCAN+rVV10": -5.94, "optB88-vdW": -5.41, "RPBE": -3.69, "range": "2.25 eV, 45% of their mean size (0.95 eV without RPBE)", "signs": "agree"}, "desorption": {"about": "Whole, by detailed balance with an ideal gas, assuming that every collision sticks with no barrier, on 15 sites a nm². It may react sooner. The adsorbate's atoms vibrate harmonically on a rigid slab, with imaginary modes and those under 50 cm⁻¹ raised to that, which understates the entropy of what is loosely bound.", "°C": [200, 300, 400], "rev-vdW-DF2_zero_point_change_on_adsorbing_eV": 0.07, "free_energy_of_adsorption_at_10_Pa_eV": {"rev-vdW-DF2": [-3.74, -3.41, -3.09], "r²SCAN+rVV10": [-4.32, -3.99, -3.67], "optB88-vdW": [-3.77, -3.45, -3.12], "RPBE": [-2.05, -1.72, -1.4]}, "log10_rate_constant_per_s": {"rev-vdW-DF2": [-36.0, -26.3, -19.4], "r²SCAN+rVV10": [-42.2, -31.3, -23.8], "optB88-vdW": [-36.4, -26.6, -19.7], "RPBE": [-18.0, -11.4, -6.8], "range": [24.2, 19.9, 17.0], "range_without_RPBE": [6.2, 5.0, 4.4]}}, "in_rev-vdW-DF2": {"bonded": "Mo to 4 Mo; F to 1 Mo (×4)", "bonds_to_the_slab_Å": {"Mo1–Mo(s)": [2.76, 2.76, 2.83, 2.83], "F2–Mo(s)": [2.13], "F3–Mo(s)": [2.11], "F4–Mo(s)": [2.11], "F5–Mo(s)": [2.13]}, "own_bonds_Å": {"Mo1–F2": 2.02, "Mo1–F3": 2.03, "Mo1–F4": 2.03, "Mo1–F5": 2.02}, "bader_charge_e": -1.36, "bader_charges_e": {"Mo1": 1.34, "F2": -0.67, "F3": -0.68, "F4": -0.68, "F5": -0.67}, "work_function_eV": {"clean": 4.15, "with_it": 4.36}, "d_band_centre_of_the_bonded_atoms_when_clean_eV": -0.3, "moment_of_the_cell_μB": 0.9, "largest_move_of_a_slab_atom_Å": 0.09, "wavenumbers_cm-1": "98 101 138 183 202 206 212 296 304 315 321 460 471 495 497", "poses_and_their_eV_above_it_on_the_structures_mesh": [["Mo to 4 Mo; F to 1 Mo (×4)", 0.0], ["Mo to 4 Mo; F to 1 Mo (×3)", 0.45], ["Mo to 4 Mo and 1 N; F to 1 Mo (×4)", 1.07]], "structure_Å": "Mo1 0.00 0.00 1.63; F2 -1.42 -1.41 1.86; F3 -1.42 1.43 1.90; F4 1.42 -1.43 1.90; F5 1.42 1.41 1.86; Mo(s) 1.49 1.48 -0.27; Mo(s) -1.48 -1.48 -0.27; Mo(s) 1.44 -1.46 -0.21; Mo(s) -1.44 1.45 -0.21"}, "doubts": ["Some of these results are doubtful; see the notes after them."], "notes_on_the_results": {"doubts": ["It has a moment in r²SCAN+rVV10 that differs from rev-vdW-DF2's by over 2 μB, so that energy may include the slab's own magnetism."]}, "run_times": ["a search for a fragment's poses with the learned potential PET-MAD (113 atoms): 587 s on 16 vCPUs (AMD EPYC).", "relaxations with a learned potential, and not DFT (113 atoms): 25 s on one shared H100.", "rev-vdW-DF2 relaxation of a slab, 5 runs (108 to 113 atoms): 56 to 576 s each on 16 vCPUs (AMD EPYC, Intel Xeon).", "rev-vdW-DF2 single point on a slab, with a search for lower electronic states, 2 runs (108 atoms): 31 to 1,487 s each on 16 vCPUs (AMD EPYC, Intel Xeon).", "r²SCAN+rVV10 single point on a slab, with a search for lower electronic states (108 atoms): 227 s on 16 vCPUs (AMD EPYC).", "optB88-vdW single point on a slab, with a search for lower electronic states (108 atoms): 95 s on 16 vCPUs (Intel Xeon).", "RPBE single point on a slab, with a search for lower electronic states (108 atoms): 122 s on 16 vCPUs (Intel Xeon).", "rev-vdW-DF2 single point on a slab, with a search for lower electronic states (113 atoms): 398 s on 32 vCPUs (Intel Xeon).", "rev-vdW-DF2 force constants of an adsorbate by finite differences in the DFT code (113 atoms): 2,684 s on 16 vCPUs (Intel Xeon).", "r²SCAN+rVV10 single point on a slab, with a search for lower electronic states (113 atoms): 1,125 s on 32 vCPUs (AMD EPYC).", "optB88-vdW single point on a slab, with a search for lower electronic states (113 atoms): 270 s on 32 vCPUs (Intel Xeon).", "RPBE single point on a slab, with a search for lower electronic states (113 atoms): 298 s on 32 vCPUs (AMD EPYC)."]}